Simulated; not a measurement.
{"formula": "C15H8Br2N2", "space_group": "P-1", "property": "band gap", "method": {"name": "HSE06, without phonons or spin–orbit coupling, but for the values that name the coupling", "program": "dft", "known_error": ""}, "notes": ["Coordinates of k are in the reciprocal axes of the conventional cell."], "structure": {"cell": {"a": 7.033, "b": 7.46, "c": 14.427, "alpha": 102.45, "beta": 97.32, "gamma": 115.15}, "sites": [["C", "2i", 0.0094, 0.2683, 0.4868], ["C", "2i", 0.0425, 0.4816, 0.7819], ["C", "2i", 0.0492, 0.2643, 0.3937], ["C", "2i", 0.0949, 0.7204, 0.6804], ["C", "2i", 0.1332, 0.6914, 0.7771], ["C", "2i", 0.1495, 0.2545, 0.5583], ["C", "2i", 0.193, 0.8593, 0.8692], ["C", "2i", 0.2045, 0.8224, 0.9601], ["C", "2i", 0.2345, 0.0569, 0.8646], ["C", "2i", 0.2296, 0.2453, 0.3726], ["C", "2i", 0.2594, 0.9805, 0.0458], ["C", "2i", 0.2872, 0.2154, 0.9493], ["C", "2i", 0.3009, 0.1757, 0.0388], ["C", "2i", 0.3274, 0.2351, 0.5353], ["C", "2i", 0.3694, 0.2303, 0.4436], ["H", "2i", 0.1312, 0.7181, 0.497], ["H", "2i", 0.1195, 0.2561, 0.6302], ["H", "2i", 0.1702, 0.6687, 0.9647], ["H", "2i", 0.2236, 0.0889, 0.7948], ["H", "2i", 0.2681, 0.9509, 0.1161], ["H", "2i", 0.2603, 0.2418, 0.3008], ["H", "2i", 0.3146, 0.3671, 0.945], ["H", "2i", 0.5083, 0.2153, 0.4267], ["N", "2i", 0.0314, 0.6887, 0.2166], ["N", "2i", 0.28, 0.7329, 0.7034], ["Br", "2i", 0.3791, 0.3982, 0.1537], ["Br", "2i", 0.4812, 0.7876, 0.3686]], "relaxed_in": "r²SCAN+rVV10", "starting_structure": "a measured one from the Crystallography Open Database"}, "values": {"band_gap_eV": 3.25, "gap_type": "indirect", "valence_top_at": "zone-boundary point k = (0.5, 0, 0)", "conduction_bottom_at": "zone-boundary point k = (0, 0, 0.5)", "least_direct_gap_eV": 3.35, "least_direct_gap_at": "zone-boundary point k = (0.5, −0.5, 0.5)", "band_gap_with_spin_orbit_eV": 3.24}, "ground_state": {"method": "r²SCAN+rVV10", "program": "dft", "energy_above_hull_meV_per_atom": 427, "band_gap_eV": 2.48, "magnetic_order": "none"}, "notes_on_the_results": {"notes": ["The gap with spin–orbit coupling is HSE06's, less the 0.01 eV that the coupling takes from the gap in r²SCAN on this structure.", "The remaining notes are on the crystal's structure and ground state.", "Its volume ends 8% smaller than in the measured structure from which it began. The calculation leaves out thermal and zero-point expansion."]}, "run_times": {"this_property": ["HSE06 single point with band energies (54 atoms, 18 k-points, bands at 7 k-points): 26 s on 32 vCPUs (AMD EPYC).", "r²SCAN single point, 2 runs (54 atoms): 8 s (18 k-points) and 17 s (72 k-points) on 16 vCPUs (AMD EPYC).", "r²SCAN single point with band energies, 2 runs (54 atoms, 18 k-points): 10 s (bands at 37 k-points) and 28 s (bands at 67 k-points) on 16 vCPUs.", "r²SCAN+SOC single point with band energies (54 atoms, 18 k-points, with a search for the band edges over many further k-points): 43 s on 16 vCPUs (Intel Xeon).", "Together these used 42 vCPU-minutes.", "Of these, the runs added for a study of the band edges with spin–orbit coupling (methods run: r²SCAN, r²SCAN+SOC) used 28 vCPU-minutes.", "A calculation may also rest on runs that weren't added for it."]}}